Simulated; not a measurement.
{"formula": "Li6Pb2O7", "space_group": "P-1", "property": "electric field gradients and quadrupole couplings", "method": {"name": "r²SCAN", "program": "dft", "known_error": "In our tests on 74 crystals, 83 quadrupole couplings of various elements lay typically 10% from the measured ones, and within 25% four times in five, though small ones can be far off."}, "notes": ["The gradients are for atoms at rest. Vzz is the tensor's principal value of largest size. A coupling is the size of eQVzz/h, for the isotope's tabulated quadrupole moment Q (Stone, IAEA, INDC(NDS)-0833, 2021). A site's number counts its element's sites in the structure's order.", "Spin–orbit coupling is left out, which can move the gradients at and beside Pb. In our tests it moved some heavy elements' by next to nothing, and Bi's in Bi₂Se₃ by over half.", "We haven't compared a gradient at Pb with measurement, so the known error doesn't cover it.", "The remaining notes are on the crystal's structure and ground state.", "The gap in r²SCAN is typically 20 to 30% too narrow, by our tests."], "caution": "Some of these results are doubtful; see the notes after them.", "structure": {"cell": {"a": 5.569, "b": 5.499, "c": 6.112, "alpha": 67.2, "beta": 85.45, "gamma": 81.47}, "sites": [["Li", "2i", 0.123, 0.3756, 0.6782], ["Li", "2i", 0.138, 0.2499, 0.1641], ["Li", "2i", 0.4829, 0.7627, 0.5786], ["Pb", "2i", 0.3492, 0.7466, 0.0694], ["O", "1a", 0, 0, 0], ["O", "2i", 0.2078, 0.4482, 0.3572], ["O", "2i", 0.2874, 0.5254, 0.8519], ["O", "2i", 0.4616, -0.0084, 0.2438]], "relaxed_in": "r²SCAN", "starting_structure": "a calculated one from the Open Quantum Materials Database"}, "values": {"sites": {"Li1": {"Vzz_1e21_V_per_m2": 0.157, "asymmetry": 0.58, "Vzz_axis": "at 80° to its shortest bond (to O)", "isotope": "7Li", "quadrupole_coupling_size_MHz": 0.152, "highest_NQR_line_MHz": 0.08}, "Li2": {"Vzz_1e21_V_per_m2": -0.187, "asymmetry": 0.55, "Vzz_axis": "towards a neighbouring O", "isotope": "7Li", "quadrupole_coupling_size_MHz": 0.181, "highest_NQR_line_MHz": 0.095}, "Li3": {"Vzz_1e21_V_per_m2": 0.197, "asymmetry": 0.23, "Vzz_axis": "towards a neighbouring O", "isotope": "7Li", "quadrupole_coupling_size_MHz": 0.191, "highest_NQR_line_MHz": 0.096}, "Pb": {"Vzz_1e21_V_per_m2": -19.0, "asymmetry": 0.8}, "O1": {"Vzz_1e21_V_per_m2": 11.4, "asymmetry": 0.05, "isotope": "17O", "quadrupole_coupling_size_MHz": 7.09, "highest_NQR_line_MHz": 2.13}, "O2": {"Vzz_1e21_V_per_m2": 10.9, "asymmetry": 0.14, "isotope": "17O", "quadrupole_coupling_size_MHz": 6.75, "highest_NQR_line_MHz": 2.02}, "O3": {"Vzz_1e21_V_per_m2": -6.16, "asymmetry": 0.77, "isotope": "17O", "quadrupole_coupling_size_MHz": 3.81, "highest_NQR_line_MHz": 1.05}, "O4": {"Vzz_1e21_V_per_m2": -7.7, "asymmetry": 0.43, "isotope": "17O", "quadrupole_coupling_size_MHz": 4.76, "highest_NQR_line_MHz": 1.38}}}, "ground_state": {"method": "r²SCAN", "program": "dft", "energy_above_hull_meV_per_atom": 16, "magnetic_order": "none"}, "notes_on_the_results": {"notes": ["Where the asymmetry is near 1, Vzz's sign and axis say little."]}, "run_times": {"this_property": ["r²SCAN single point with electric field gradients (15 atoms, 240 k-points): 10 s on 16 vCPUs (Intel Xeon)."]}}